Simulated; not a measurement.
{"formula": "AgCO2", "space_group": "P2_1/c", "property": "electronic permittivity and Born charges", "method": {"name": "HSE06 perturbation theory, with the ions held, on the structure from r²SCAN", "program": "dft", "known_error": "In our tests of HSE06 on 19 crystals without moments, the electronic permittivity was typically 2% from the measured one, and at worst 35% too low."}, "notes": ["The indices and the reflectance, at normal incidence, hold well below the gap and above the vibrations, and the polarisability is by Clausius and Mossotti's relation. A single permittivity is a mean over directions, and the single index and the reflectance follow from the mean electronic permittivity. The principal indices are listed lowest first, and the birefringence is their spread.", "Tensors have x along a and y in the plane of a and b, and a Born tensor is that of the atom at its site's listed position, with a row for each direction of the field. An element's sites are numbered in the structure's order.", "The structure's stability wasn't tested in HSE06.", "The remaining notes are on the crystal's structure and ground state.", "r²SCAN puts Cu's and Ag's filled d levels too high, so such a compound's gap is typically 0.8 to 1.5 eV too narrow, and can close."], "values": {"electronic_permittivity": 3.45, "refractive_index": 1.86, "principal_refractive_indices": [1.722, 1.912, 1.935], "birefringence": 0.213, "reflectance_below_the_gap": 0.09, "electronic_polarisability_Å3_per_formula_unit": 5.22, "electronic_permittivity_tensor": [[3.05, 0, 0.24], [0, 3.66, 0], [0.24, 0, 3.66]], "born_charges_e": [{"site": "Ag", "mean": 1.34, "tensor": [[1.05, -0.14, 0.1], [-0.17, 1.56, -0.02], [0.04, 0.05, 1.42]]}, {"site": "C", "mean": 1.59, "tensor": [[0.95, -0.13, 0.71], [-0.21, 1.21, 0.23], [0.74, 0.27, 2.59]]}, {"site": "O1", "mean": -1.47, "tensor": [[-1.11, 0.38, -0.47], [0.26, -1.3, 0.15], [-0.59, 0.28, -2.01]]}, {"site": "O2", "mean": -1.46, "tensor": [[-0.9, 0, -0.35], [-0.19, -1.47, 0.35], [-0.18, 0.58, -2.0]]}]}, "structure": {"cell": {"a": 3.348, "b": 6.308, "c": 9.456, "beta": 103.18}, "sites": [["Ag", "4e", 0.1341, 0.0047, 0.1529], ["C", "4e", 0.4024, 0.6114, 0.0027], ["O", "4e", 0.1561, 0.6724, 0.8891], ["O", "4e", 0.497, 0.2119, 0.3801]], "relaxed_in": "r²SCAN", "starting_structure": "a measured one from the Crystallography Open Database"}, "ground_state": {"method": "r²SCAN", "program": "dft", "energy_above_hull_meV_per_atom": 186, "magnetic_order": "none"}, "run_times": {"this_property": ["HSE06 single point (16 atoms, 24 k-points): 17 s on 16 vCPUs (AMD EPYC).", "HSE06 DFPT permittivity and Born charges with their ground state (16 atoms, 24 k-points): 5.5 min on 16 vCPUs (AMD EPYC).", "Together these used 93 vCPU-minutes."]}}